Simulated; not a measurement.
{"formula": "La2Pd4AgSn3", "space_group": "P-4m2", "property": "optical response and colour of a metal", "method": {"name": "r²SCAN", "program": "dft", "known_error": "In our tests on 21 metals, its reflectance near 633 nm missed the measured one by 4 percentage points in the median, but by 19 to 28 in copper, TiN and AuAl₂, and in an earlier test by 38 in VN."}, "notes": ["The spectrum is that of independent particles, without local fields or spin–orbit coupling. The free electrons' damping isn't calculated, but taken as 0.1 eV. The transitions between bands are smeared by 0.1 eV, and their lifetimes, which would smooth peaks and dips, are left out.", "A reflectance is a flat surface's at normal incidence, and the colour is that of its mirror reflection in daylight. They and ε are means over polarisations. The film is free-standing and has that mean ε, and the sunlight is AM1.5G. The sphere is far smaller than the wavelength, and a value for a range is a mean over photon energy. The dip is the lowest clear local minimum from 390 to 750 nm, and its place is only rough.", "r²SCAN misplaces the f levels of La, so the transitions from or to them are unreliable.", "The lowest plasmon is taken as the first energy at which ε₁ rises through zero with an ε₂ under 2, or under 5 if that zero is sharp. The strongest peak of energy loss can lie far higher. Over 8 eV ε₁ often grazes zero, so the plasmon can be many eV wide, and another zero could have counted. Its energy hasn't been tested against measurement."], "structure": {"cell": {"a": 4.608, "c": 10.556}, "sites": [["La", "2g", 0, 0.5, 0.251], ["Pd", "1a", 0, 0, 0], ["Pd", "1b", 0.5, 0.5, 0], ["Pd", "2g", 0, 0.5, 0.6301], ["Ag", "1c", 0.5, 0.5, 0.5], ["Sn", "1d", 0, 0, 0.5], ["Sn", "2g", 0, 0.5, 0.8743]], "relaxed_in": "r²SCAN", "starting_structure": "a calculated one from the Alexandria database"}, "values": {"unscreened_plasma_energy_of_free_electrons_eV": 4.09, "least_unscreened_plasma_energy_over_polarisations_eV": 3.24, "polarisation_of_plasmon_and_onset": "across c", "lowest_plasmon_eV": 11.08, "interband_onset_eV": null, "reflectance_percent": {"450 nm": 36, "550 nm": 49, "633 nm": 53, "650 nm": 53}, "permittivity_at_633_nm": {"ε1": -3.6, "ε2": 14}, "dip_in_reflectance": {"wavelength_nm": 440, "reflectance_percent": 35}, "interband_ε2": {"0.5 eV": 81, "0.75 eV": 37, "1 eV": 23, "1.25 eV": 19, "1.5 eV": 13, "2 eV": 13, "3 eV": 8.8, "5 eV": 6.5}, "plasmonic_quality_−ε1/ε2_at_633_nm": 0.26, "colour_CIELAB": {"L*": 75, "a*": 1, "b*": 13, "C*": 13}, "sunlight_absorbed_by_an_opaque_piece_percent": 42, "daylight_through_a_10_nm_film_percent": 39, "width_of_hyperbolic_range_eV": 0.0, "absorption_of_a_small_sphere_in_water_um2_per_um3": {"400 to 700 nm": 24, "700 to 1350 nm": 7.8}, "mean_interband_ε2_from_800_to_2500_nm": 29}, "ground_state": {"method": "r²SCAN", "program": "dft", "energy_above_hull_meV_per_atom": 26, "magnetic_order": "none"}, "notes_on_the_results": {"notes": ["The free electrons' plasma energy is 4.09 eV (4.5 across c and 3.2 along c). The plasmon is given for light polarised across c, where the crystal conducts best. That polarisation's ε₁ first rises through zero at 1.66 eV, but with an ε₂ of 13 that is too damped to count as a plasmon. The lowest zero that is sharp, or has little loss, is the plasmon at 11.08 eV.", "Up to 8 eV, the mean ε₂ of the transitions between bands has a local peak of 9.4 at 3.5 eV. For light polarised across c, the ε₂ of the transitions between bands is already over 1 at 0.3 eV, the lowest energy that is looked at, so no onset is given. A clear window, in which it stays under 1 just above the plasmon, is looked for only where the plasmon lies under 5 eV.", "At 633 nm, depending on the polarisation, it reflects 56% across c and 47% along c, a contrast of 9 points.", "The absorption of a small sphere of it in water has no strong, clear peak between 0.5 and 5 eV, but rises to 65 μm² per μm³ by 5 eV. The sphere's plasmon needs ε₁ near −3.5 and a small ε₂.", "From 4.96 eV to 5.58 eV, ε₁ is negative for one polarisation and positive for another, and that is the widest of several such stretches. But to count as hyperbolic it has to be larger in size than ε₂ in both, and no such range is 0.05 eV wide. Within that stretch it comes nearest at 5.44 eV, where ε is 0.29 + 6.2i across c and −0.82 + 5.7i along c."]}, "run_times": {"this_property": ["r²SCAN single point with independent-particle optics (10 atoms, 256 k-points, 128-point k-mesh for the optics, 189 bands, k·p interpolation between the k-points): 2.7 min on 4 vCPUs (AMD EPYC)."]}}